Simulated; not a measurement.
{"formula": "KAmO3", "space_group": "Pm-3m", "property": "band gap", "method": {"name": "HSE06, without phonons or spin–orbit coupling", "program": "our DFT code", "known_error": "We have no test on such magnets, and in our tests on four magnetic dioxides of actinides HSE06 missed the measured gap by 0.3 eV on average."}, "notes": ["Whether the gap is direct is judged in the zone of the magnetic cell, which is twice as large as the crystal's primitive cell and folds its bands.", "With americium this gap may depend on the code: in our one test, of its diiodide, VASP's was 0.4 eV narrower than our DFT code's.", "Spin–orbit coupling, which is left out, splits a partly filled f shell, and may change this gap markedly.", "The remaining notes are on the crystal's structure and ground state.", "Nearly all the compounds of Am from which the hull is built are copies of like elements' compounds, so a missing competing phase is likelier than usual.", "A partly filled 5f shell has several states in r²SCAN, and a calculation can end in one that is up to 0.1 eV per atom above the lowest, with another gap and another ranking of the magnetic orders. In our tests against measurement, r²SCAN bound trivalent americium too weakly, by about 0.8 eV for each Am atom, and tetravalent by 0.4. So it can make americium divalent where it really isn't.", "r²SCAN puts the filled 5f levels of americium too high and the empty ones too low, so the real gap may be much wider than r²SCAN's, as it was by 1.5 to 2 eV in our tests of three dioxides.", "r²SCAN can choose the wrong magnetic order, or give one to a crystal that really has none."], "caution": "The crystal's structure or ground state is in some doubt; see the notes after the results.", "values": {"band_gap_eV": 2.53, "gap_type": "indirect", "least_direct_gap_eV": 2.63, "band_gap_with_spin_orbit_eV": null}, "structure": {"cell": {"a": 4.234}, "sites": [["K", "1a", 0, 0, 0], ["Am", "1b", 0.5, 0.5, 0.5], ["O", "3c", 0, 0.5, 0.5]], "relaxed_in": "r²SCAN", "starting_structure": "a guess, made by putting other elements into another crystal's structure, with its cell estimated from like compounds, by learned potentials and a fit to DFT's volumes"}, "ground_state": {"method": "r²SCAN", "program": "our DFT code", "energy_above_hull_meV_per_atom": 3, "band_gap_eV": 1.07, "band_gap_with_spin_orbit_eV": 0.84, "magnetic_order": "antiferromagnetic"}, "notes_on_the_results": {"notes": ["HSE06 with spin–orbit coupling isn't set up here for magnets. The change that the coupling makes in r²SCAN would leave a gap of 2.30 eV, but what it does to this partly filled shell there needn't hold in HSE06.", "The remaining notes are on the crystal's structure and ground state.", "The ground state's moments on americium are the spins alone, without the orbital moments that spin–orbit coupling brings. The real moments on americium, and their order, may be quite different, or they may vanish."]}, "run_times": {"this_property": ["Our DFT code, HSE06 single point with band energies, 2 runs (10 atoms, 4×4×4 k-mesh, bands at 1 k-point, spin-polarised): 39 to 49 s each on 16 vCPUs (Intel Xeon).", "Our DFT code, PBEsol+U single point, 2 runs (10 atoms, 16 k-points, spin-polarised): 4 to 10 s each on 4 vCPUs (Intel Xeon).", "Our DFT code, PBEsol+U search for the lowest filling of the orbitals (10 atoms, 16 k-points, spin-polarised, light settings): 5 s on 4 vCPUs (Intel Xeon).", "Together these used 25 vCPU-minutes."]}}